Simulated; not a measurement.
{"formula": "Cu2HgSiSe2S2", "space_group": "Fmm2", "property": "surface energy and band edges", "of": {"face": "(1 0 1)", "terminations": ["half a plane of S, with Cu2HgSi at 2.24 Å beneath it as cut", "half a plane of S, with 2 Se at 0.12 Å beneath it as cut"]}, "method": {"name": "r²SCAN on a slab", "program": "dft"}, "notes": ["The cut leaves half of one plane on each side, and a face that ends in a whole plane can have very different values.", "The cut breaks 3.8 Cu–Se (2.43 Å), 2.9 Hg–S (2.65 Å), 1.9 Cu–S (2.29 Å) and 1.0 Si–S (2.15 Å) bonds per nm², for the two new faces together.", "The slab's two sides differ, so its energy and stress are their means, and any pair of numbers is in the order of the terminations.", "The slab is bare and stoichiometric. A learned potential (PET-OMat) chose its cut.", "The values leave out spin–orbit coupling.", "The remaining notes are on the crystal's structure and ground state.", "r²SCAN puts Cu's and Ag's filled d levels too high, so such a compound's gap is typically 0.6 to 1.1 eV too narrow, and can close."], "caution": "Some of these results are doubtful; see the notes after them.", "structure": {"cell": {"a": 7.92, "b": 7.962, "c": 10.574}, "sites": [["Cu", "8b", 0.25, 0.25, 0], ["Hg", "4a", 0, 0, 0.2376], ["Si", "4a", 0, 0, 0.7272], ["Se", "8c", 0, 0.2195, 0.8681], ["S", "8d", 0.2167, 0, 0.6043]], "relaxed_in": "r²SCAN", "starting_structure": "a calculated one from the Open Quantum Materials Database", "slab": {"atoms": 96, "thickness_A": 19.0, "surface_cell": {"a": 7.96, "b": 13.21, "gamma": 90.0}}}, "values": {"mean_surface_energy_J_per_m2": null, "ionisation_energy_eV": null, "electron_affinity_eV": null}, "ground_state": {"method": "r²SCAN", "program": "dft", "energy_above_hull_meV_per_atom": 23, "magnetic_order": "none"}, "notes_on_the_results": {"notes": ["As cut, the slab seems to have an electric field inside, from a polar cut or from charge that passes between its sides, and it wasn't relaxed. Another termination of this face needn't have one. Such a field tilts a slab's levels, and makes its energy depend on its thickness. So its figures are unreliable, and none is given as a value."], "on_the_method": {"known_error": "None applies, since it gives no value."}}, "run_times": {"this_property": ["The learned potential PET-OMat, first guess at the structure, which DFT may not use (8 atoms): 13 s on 4 vCPUs (AMD EPYC).", "The learned potential PET-OMat, screening and relaxations of candidate slabs, 4 runs (at most 128 atoms): from 68 s (1 face) to 6.9 min (13 faces) on 16 vCPUs, summing to 11 min.", "r²SCAN single point, 26 runs: from 26 s (32 atoms, 25 k-points, cell with vacuum) to 10 min (80 atoms, 54 k-points, cell with vacuum) on 16 vCPUs (AMD EPYC), summing to 69 min.", "r²SCAN single point, 7 runs: from 33 s (8 atoms, 175 k-points) to 87 s (16 atoms, 132 k-points) on 4 vCPUs (AMD EPYC), summing to 6.3 min.", "r²SCAN relaxation in a fixed cell, 6 runs (cell with vacuum): from 44 s (32 atoms, 12 k-points, 5 steps) to 6.7 min (96 atoms, 8 k-points, 9 steps) on 16 vCPUs (AMD EPYC), summing to 20 min.", "r²SCAN single point with band energies, 3 runs (cell with vacuum): from 1.9 min (48 atoms, 20 k-points, bands at 16 k-points) to 8.2 min (80 atoms, 15 k-points, bands at 17 k-points) on 16 vCPUs (AMD EPYC), summing to 16 min.", "r²SCAN single point with band energies (8 atoms, 5×5×5 k-mesh, bands at 1 k-point): 21 s on 4 vCPUs (AMD EPYC).", "HSE06 single point with band energies (8 atoms, 5×5×5 k-mesh, bands at 2 k-points): 48 s on 16 vCPUs (AMD EPYC).", "HSE06 single point, 3 runs (cell with vacuum): from 16 min (32 atoms, 9 k-points) to 1.8 h (48 atoms, 6 k-points) on 16 vCPUs (AMD EPYC), summing to 3.3 h.", "Together these used 85 vCPU-hours.", "These runs were for 7 cuts of its faces together."]}}